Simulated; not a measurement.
{"formula": "Nb2Co4Zn3", "space_group": "C2/m", "property": "Bader charges", "method": {"name": "r²SCAN, with Bader's analysis of the density", "program": "our DFT code", "known_error": "In our tests on over 100 crystals, our DFT code's and VASP's mean charges of an element differed by 0.01 e in the median, and by about 0.3 e at most, in perchlorates, where our DFT code's match a calculation with all the electrons."}, "notes": ["Sites are numbered by element in the order of the structure's list, and are given only where an element's atoms differ by 0.05 e or more.", "A Bader charge is not an oxidation state: in a salt it's usually smaller, and in an alloy it also counts how the atoms share the space.", "Our own script averages the atoms' charges, and gives any maximum of the density on a bond between two like atoms of a non-metal or metalloid to those atoms.", "Electrons between the atoms, as in an electride, count as an atom's unless the density has a maximum there.", "The remaining notes are on the crystal's structure and ground state.", "r²SCAN puts the magnetic metals Cr, Fe and Co too low in energy beside many of their compounds, so one that has been made can seem unstable, most of all where that element is among its competing phases.", "r²SCAN can give a metal moments that are too large, or that the real one lacks, and can choose the wrong order."], "caution": "The crystal's structure or ground state is in some doubt; see the notes after the results.", "values": {"mean_charges_e": {"Nb": 1.01, "Co": -0.45, "Zn": -0.07}, "charges_of_unlike_sites_e": {"Co1": -0.38, "Co2": -0.53, "Zn1": -0.01, "Zn2": -0.1}, "mean_basin_volumes_Å3": {"Nb": 13.8, "Co": 13.3, "Zn": 12.6}}, "structure": {"cell": {"a": 7.175, "b": 4.247, "c": 7.793, "beta": 88.02}, "sites": [["Nb", "4i", 0.3348, 0, 0.7855], ["Co", "4i", 0, 0, 0.3418], ["Co", "4i", 0.333, 0, 0.1094], ["Zn", "2a", 0, 0, 0], ["Zn", "4i", 0.3313, 0, 0.4328]], "relaxed_in": "r²SCAN", "starting_structure": "a calculated one from the Alexandria database"}, "ground_state": {"method": "r²SCAN", "program": "our DFT code", "energy_above_hull_meV_per_atom": 55, "magnetic_order": "antiferromagnetic"}, "notes_on_the_results": {"notes": ["The remaining notes are on the crystal's structure and ground state.", "Against the structure on which the magnetic orders were first compared, the lowest one's relaxation strains the crystal by up to 2.2%."]}, "run_times": {"this_property": ["Our DFT code, r²SCAN single point with Bader charges (18 atoms, 384 k-points, spin-polarised): 72 s on 16 vCPUs (AMD EPYC)."]}}